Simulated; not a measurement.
{"material": "amorphous In₆₄Si₂₀Zn₁₆ oxide", "nominal_atomic_percent": {"In": 25.4, "O": 60.32, "Si": 7.94, "Zn": 6.35}, "how_its_cells_were_made": "The learned potential PET-MAD-S 1.6 cooled 6 melts of about 101 atoms (starting temperature 2900 to 3700 K) at 64 to 82 K/ps, with its pressure corrected to DFT's, to 45% of their starting temperature, and then to 300 K in a few ps. VASP, in r²SCAN+rVV10 without spin, then relaxed each glass's atoms and volume at 0 K. Springs kept the hot anions from pairing. So fast a quench leaves more disorder than a real glass has, and the composition may really crystallise or unmix.", "cells": 6, "density": {"method": "The volume that VASP's r²SCAN+rVV10 gave after the learned potential's quench.", "known_error": "It was 4% from the measured density (root mean square) in 45 oxide glasses and dense films.", "g_per_cm3": 5.89}, "thermal_conductivity": {"method": "Calculated by the harmonic theory of Allen and Feldman, in r²SCAN+rVV10 without spin, by our plane-wave PAW DFT code. That relaxed each cell's atoms again at its volume, to 0.003 eV/Å, and found its force constants by perturbation theory, at 500 eV and Γ. They were interpolated to 4×4×4 wavevectors, with the long-ranged forces of the Born charges. A mode's diffusivity sums its couplings to the others by the heat flux, and we gave that sum's delta function a Gaussian's standard deviation of 1 to 1.1 meV, which is four spacings of the lower half of the modes. The modes have Bose–Einstein statistics, and the structure is frozen at every temperature. Anharmonicity, the long free paths of sound waves, any electrons' heat and a film's interfaces are left out.", "known_error": "It usually reads low, and it failed its check on films. For about 55 bulk oxide glasses at room temperature, it gave a median 0.8 of the measured value, and 0.65 to 1.1 for eight in ten. About a quarter of those were measured as diffusivities, which we multiplied by our own heat capacities. For 19 oxide and nitride films the median was 0.8 too, but that range was 0.5 to 1.6, and it predicted the changes between one laboratory's films no better than assuming none. In–Zn and In–Ga–Zn oxides read 0.45 to 0.75, and no oxide of Hf or Zr could be checked. Other temperatures are nearly unchecked, and the cold values can be much lower still, as Si₃N₄'s was at 100 K.", "numerical_tests": "In tests on three to fourteen oxide cells each, other k-points, a higher cutoff or HSE06 moved the value at 300 K by under 2%. Twice the atoms moved Al₂O₃'s by 2%, and SiO₂'s by −1 ± 8%. VASP's force constants, with our own sum, agreed within 3% in two cells.", "cautions": ["Some of these results are doubtful; see the notes after them."], "at_300_k_w_per_m_k": 0.687, "its_standard_error_over_the_cells": 0.02, "by_cell_at_300_k_w_per_m_k": {"1": 0.653, "2": 0.767, "3": 0.664, "4": 0.681, "5": 0.641, "6": 0.713}, "thermal_diffusivity_at_300_k_mm2_per_s": 0.283, "by_temperature_w_per_m_k": {"100 K": 0.406, "150 K": 0.522, "200 K": 0.598, "250 K": 0.65, "300 K": 0.687, "400 K": 0.731, "500 K": 0.756, "600 K": 0.771}, "notes_on_the_results": {"cautions": ["In cell 4, some interpolated modes away from Γ are imaginary, and are left out."]}}, "minimum_thermal_conductivity": {"method": "Cahill and Pohl's formula, for comparison, with the speeds of sound from Voigt's averages of VASP's r²SCAN+rVV10 elastic constants. For those a learned potential proposed how the ions follow a strain.", "known_error": "For about 75 oxides and nitrides, the value at 300 K was a median 1.0 times the measured one, and 0.7 to 1.6 for eight in ten. Such cells' Young's moduli average about a fifth under the measured ones, so the speeds are probably a tenth low.", "longitudinal_and_transverse_speeds_km_per_s": [5.02, 2.53], "at_300_k_w_per_m_k": 0.92, "at_high_temperature_w_per_m_k": 1.0}, "thermodynamics": {"method": "Our harmonic sums over the same r²SCAN+rVV10 modes of our DFT code, at constant volume.", "known_error": "They weren't checked against measurements. They leave out anharmonicity, expansion, the glass transition and the configurational entropy.", "heat_capacity_j_per_g_k": {"100 K": 0.185, "150 K": 0.267, "200 K": 0.33, "250 K": 0.377, "300 K": 0.412, "400 K": 0.459, "500 K": 0.487, "600 K": 0.504}, "vibrational_entropy_at_300_k_j_per_k_and_mole_of_atoms": 20.7, "zero_point_energy_mev_per_atom": 69.9}, "vibrations": {"method": "Our sums over the same harmonic r²SCAN+rVV10 modes and Allen–Feldman diffusivities of our DFT code, with the cells pooled. A participation ratio is 1 where all atoms share a mode's energy equally.", "known_error": "They weren't checked against measurements. In four cells of various glasses, VASP's wavenumbers agreed within about 5 cm⁻¹ (root mean square). So small a cell describes the lowest band poorly, and overstates a localised mode's participation ratio.", "columns": ["per cent of the modes", "their mean diffusivity in mm²/s", "per cent of the conductivity at 300 K", "their mean participation ratio at Γ", "per cent of the infrared intensity at Γ, by the Born charges of every cell"], "by_wavenumber_per_cm": {"0 to 100": [11.0, 0.508, 26.2, 0.24, 1.5], "100 to 200": [20.7, 0.371, 34.8, 0.34, 6.6], "200 to 300": [15.1, 0.226, 14.5, 0.36, 11.5], "300 to 400": [11.9, 0.185, 8.2, 0.26, 13.5], "400 to 500": [12.2, 0.198, 7.8, 0.26, 18.5], "500 to 600": [11.8, 0.187, 6.1, 0.24, 13.4], "600 to 700": [6.3, 0.099, 1.4, 0.11, 5.2], "700 to 800": [1.7, 0.032, 0.1, 0.04, 2.9], "800 to 900": [3.9, 0.046, 0.2, 0.07, 9.1], "900 to 1000": [4.3, 0.116, 0.5, 0.09, 14.1], "1000 to 1100": [1.1, 0.069, 0.1, 0.03, 3.6], "1100 to 1200": [0.1, 0.016, 0.0, 0.02, 0.2]}}, "dielectric_response": {"method": "Perturbation theory in r²SCAN+rVV10 by our DFT code, on a shifted 2×2×2 mesh, with the ions' part from the harmonic modes at Γ. One soft mode can dominate that part in a cell, so these are medians over every cell.", "known_error": "These weren't themselves checked against measurements. In 356 oxide cells both constants were a median 2% above those of a method in VASP, whose static constant erred by about 25% against measured oxides. That one was 1.6 to 1.8 times too high for five of nine films with much La or Zr, and only 0.4 to 0.6 of the four highest measured constants, those of Nb₂O₅, SrTa₂O₆, LaLuO₃ and a bismuth borate.", "electronic_dielectric_constant": 3.9, "static_dielectric_constant": 13.7, "mean_born_charges_e": {"In": 3.24, "O": -2.01, "Si": 3.21, "Zn": 2.13}}, "run_times": ["r²SCAN+rVV10 relaxation, perturbation theory with a field and Allen–Feldman sums in our DFT code, 6 runs (96 to 103 atoms): 526 to 673 s each on 16 vCPUs (AMD EPYC)."]}